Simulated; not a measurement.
{"formula": "Ta2Ni2Pt", "space_group": "P4/mbm", "property": "plasma frequency and Fermi velocity", "method": {"name": "r²SCAN", "program": "The DFT code and BoltzTraP2 26.3.1", "known_error": "In our tests on 28 metals, its plasma frequencies missed the measured ones by 13% in the median and were mostly too high, most of all in the magnets Fe and FeSn, at 1.7 and 2.6 times the measured."}, "notes": ["BoltzTraP2 interpolated the bands from 360 irreducible k-points. The sums over the Fermi surface are at 300 K, without spin–orbit coupling. The plasma frequency is Drude's, unscreened. All electrons are taken to have one mean free path λ, which isn't calculated. Correlations that make electrons heavier are left out."], "values": {"plasma_frequency_eV": 3.96, "rms_fermi_velocity_1e5_m_per_s": 3.86, "resistivity_times_mean_free_path_1e-16_ohm_m2": 12.6, "lowest_plasma_frequency_eV": 2.73, "highest_plasma_frequency_eV": 5.66, "resistivity_times_mean_free_path_along_best_axis_1e-16_ohm_m2": 6.19, "resistivity_times_mean_free_path_along_worst_axis_1e-16_ohm_m2": 26.4}, "structure": {"cell": {"a": 6.627, "c": 3.246}, "sites": [["Ta", "4g", 0.1738, 0.6738, 0], ["Ni", "4h", 0.3737, 0.8737, 0.5], ["Pt", "2b", 0, 0, 0.5]], "relaxed_in": "r²SCAN", "starting_structure": "a calculated one from the Alexandria database"}, "ground_state": {"method": "r²SCAN", "program": "dft", "energy_above_hull_meV_per_atom": 23, "magnetic_order": "none"}, "notes_on_the_results": {"notes": ["The plasma frequency is 2.73 eV in the ab plane and 5.66 along c, with a root mean square of 3.96. On their own k-mesh, these sums have 0.57 states per eV and atom at the Fermi level.", "The resistivity times λ is 26.4 × 10⁻¹⁶ Ω m² in the ab plane and 6.19 along c, with a harmonic mean of 12.6."]}, "run_times": {"this_property": ["r²SCAN single point with band energies (10 atoms, 300 k-points, bands at 64 k-points): 16 s on 4 vCPUs (AMD EPYC).", "r²SCAN single point with band energies, 4 runs (10 atoms, 300 k-points): from 9 s (bands at 150 k-points) to 15 s (bands at 320 k-points) on 16 vCPUs (AMD EPYC), summing to 50 s.", "BoltzTraP2, band interpolation and Boltzmann transport, 3 runs (10 atoms, 8 bands): from 4 s (64 irreducible k-points) to 6 s (360 irreducible k-points) on 4 vCPUs (AMD EPYC), summing to 14 s.", "Together these used 15 vCPU-minutes."]}}